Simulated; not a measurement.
{"formula": "Co", "space_group": "P6_3/mmc", "property": "sound speeds, the Debye temperature, and rough estimates of the thermal conductivity", "method": {"name": "Christoffel's equation for sound, starting from the crystal as relaxed in vdW-DF3-opt2", "program": "VASP 6.6.1", "run_in": "vdW-DF3-opt2", "by_quantity": ["Debye temperature, longitudinal speed of sound, transverse speed of sound: vdW-DF3-opt2, from the elastic constants"], "in_general": "The elastic constants, from strained cells in the ground state's own method, give the speeds and the Debye temperature. Cahill's model gives the conductivity of a glass, and Slack's formula a rough one for the crystal, with no scattering calculated and the anharmonicity guessed from Poisson's ratio. In our test on 51 measured crystals, with r²SCAN's elastic constants, Slack's was typically off by a factor of 2.6, either way. The ground state's own program gives the stresses. Our own scripts fit the elastic constants to them, and apply the published formulas."}, "structure": {"cell": {"a": 2.473, "c": 3.995}, "sites": [["Co", "2c", "1/3", "2/3", 0.25]], "relaxed_in": "vdW-DF3-opt2", "starting_structure": "a measured one from the Crystallography Open Database"}, "values": {"longitudinal_sound_speed_of_a_polycrystal_in_km/s": 6.44, "shear_sound_speed_of_a_polycrystal_in_km/s": 3.51, "Debye_mean_of_the_sound_speeds_in_km/s": 3.9, "highest_sound_speed_in_any_direction_in_km/s": 6.9, "lowest_sound_speed_in_any_direction_in_km/s": 3.36, "acoustic_impedance_of_a_polycrystal_in_MRayl": 59.6, "Debye_temperature_from_the_elastic_constants_in_K": 529, "least_lattice_thermal_conductivity_at_300_K_by_Cahill's_model_in_W/(m_K)": 1.27, "lattice_thermal_conductivity_at_300_K_by_Slack's_formula_in_W/(m_K)": null}, "notes_on_the_results": {"notes": ["Sound, from the elastic constants by VASP's vdW-DF3-opt2: in a polycrystal 6.44 km/s lengthwise and 3.51 in shear, from a bulk modulus of 232 GPa, a shear modulus of 114 GPa and a density of 9.25 g/cm³. Its acoustic impedance is 59.6 MRayl.", "The three waves' speeds in km/s are 6.51, 3.37 and 3.36 along a; 6.90, 3.36 and 3.36 along c. Over all directions they range from 3.36 to 6.90.", "Debye temperature: 529 K, from a mean speed of 3.90 km/s, which is over the single crystal's directions and weights the slowest waves most.", "Cahill's model gives 1.27 W/(m K) at 300 K for the conductivity that its lattice would have as a glass, which is roughly the least that it could have.", "In vdW-DF3-opt2 it is a metal, whose electrons carry and scatter heat, so Slack's estimate is left out."]}, "run_times": {"this_calculation": ["The learned potential PET-OMat, finite-difference Hessian to precondition DFT's relaxation, 5 runs (2 atoms): 1 to 8 s each on 4 vCPUs (AMD EPYC), summing to 18 s.", "VASP, vdW-DF3-opt2 relaxation in a fixed cell for the elastic constants, 5 runs (2 atoms, 22,869 k-points, spin-polarised): from 1.7 min (1 step) to 69 min (3 steps) on 16 vCPUs (AMD EPYC), summing to 2.1 h.", "Together these used 34 vCPU-hours."]}}